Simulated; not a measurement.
{"formula": "LaMnN2", "space_group": "C2", "property": "band gap", "method": {"name": "HSE06, without phonons or spin–orbit coupling", "program": "dft", "known_error": "In our tests on 44 magnetic insulators of 3d metals, HSE06 missed the measured gap, mostly an edge of absorption, by 0.7 eV on average, and was usually too wide."}, "notes": ["Whether the gap is direct is judged in the zone of the magnetic cell, which is twice as large as the crystal's primitive cell and folds its bands.", "HSE06 can hold up moments and open a false gap in a compound that is really a metal, as many with one d electron or a mixed valence are.", "The remaining notes are on the crystal's structure and ground state.", "r²SCAN can choose the wrong magnetic order, or give one to a crystal that really has none."], "caution": "The crystal's structure or ground state is in some doubt; see the notes after the results.", "structure": {"cell": {"a": 9.483, "b": 5.749, "c": 6.534, "beta": 90.32}, "sites": [["La", "2a", 0, 0, 0], ["La", "4c", 0.1771, 0.49, 0.6697], ["Mn", "2b", 0, 0.0688, 0.5], ["Mn", "4c", 0.1971, 0.4608, 0.1682], ["N", "4c", 0.0697, 0.2568, 0.3099], ["N", "4c", 0.1433, 0.921, 0.6211], ["N", "4c", 0.2221, 0.7635, 0.0505]], "relaxed_in": "r²SCAN", "starting_structure": "a calculated one from the Alexandria database"}, "values": {"band_gap_eV": 0.78, "gap_type": "indirect, but nearly direct", "least_direct_gap_eV": 0.8}, "ground_state": {"method": "r²SCAN", "program": "dft", "energy_above_hull_meV_per_atom": null, "band_gap_eV": 0.28, "magnetic_order": "antiferromagnetic"}, "notes_on_the_results": {"notes": ["The remaining notes are on the crystal's structure and ground state.", "The starting structure has space group P3_121 with 12 atoms in the primitive cell.", "Against the structure on which the magnetic orders were first compared, the change to the lowest one's structure strains the crystal by up to 2.8% and shifts atoms by up to 0.19 Å.", "Calculated moments can open a gap as narrow as this crystal's in one that is really a metal, as r²SCAN's do in TaSe₂, though a real gap may also be wider.", "The search for the ground state also went on from the structure and moments of another calculation of this crystal, which had ended lower than its usual starts, and whose times aren't counted here. That calculation began from its own structure, in space group P1, which may have been a measured one."]}, "run_times": {"this_property": ["HSE06 single point with band energies, 2 runs (24 atoms, 24 k-points, spin-polarised): 1.9 min (bands at 6 k-points) and 2.0 min (bands at 5 k-points) on 16 vCPUs (Intel Xeon).", "PBEsol+U single point (24 atoms, 8 k-points, spin-polarised): 11 s on 4 vCPUs (Intel Xeon).", "PBEsol+U single point, 3 runs (24 atoms, 8 k-points, spin-polarised): 7 to 15 s each on 16 vCPUs (Intel Xeon), summing to 36 s.", "PBEsol+U search for the lowest filling of the orbitals (24 atoms, 8 k-points, spin-polarised, light settings): 43 s on 4 vCPUs (Intel Xeon).", "HSE06 single point with band energies (24 atoms, 24 k-points, bands at 6 k-points, spin-polarised): 11 min on 16 vCPUs (Intel Xeon).", "Together these used 4.1 vCPU-hours."]}}